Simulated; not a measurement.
{"formula": "Rb3TaTe4", "space_group": "I-43m", "property": "refractive index and optical absorption", "method": {"name": "r²SCAN+rVV10 by independent particles, moved to HSE06's gap, without excitons, local fields, phonons or spin–orbit coupling", "program": "dft", "known_error": "In our tests on 54 crystals with direct gaps over 1.2 eV, it missed the refractive index measured below the gap by 3% on average, while Abbe numbers were about a quarter too high, and absorption near the edge was often only half the measured."}, "notes": ["The onsets share the error of HSE06's gap. In our tests on 150 semiconductors to which it gave 1 to 4 eV, HSE06 missed the measured gap by 0.3 eV on average, and was up to about 1 eV too narrow in ionic ones.", "The remaining notes are on the crystal's structure and ground state.", "The gap in r²SCAN+rVV10 is typically 20 to 30% too narrow, by our tests.", "With spin–orbit coupling a gap in r²SCAN+rVV10 is usually too narrow, so it needn't be nearer the real one than the gap without."], "caution": "Some of these results are doubtful; see the notes after them.", "values": {"refractive_index_at_long_wavelengths": 2.32, "electronic_permittivity": 5.39, "refractive_index_at_589_nm": 2.85, "abbe_number": null, "onset_of_direct_absorption_at_1_per_μm_eV": 2.02, "onset_above_band_gap_eV": 0.0, "onset_of_direct_absorption_at_10_per_μm_eV": 2.43, "direct_absorption_at_589_nm_per_μm": 4.2, "efficiency_of_an_ideal_solar_cell_0.5_μm_thick_by_direct_absorption_percent": 22.2}, "structure": {"cell": {"a": 8.732}, "sites": [["Rb", "6b", 0, 0.5, 0.5], ["Ta", "2a", 0, 0, 0], ["Te", "8c", 0.1736, 0.1736, 0.1736]], "relaxed_in": "r²SCAN+rVV10", "starting_structure": "a calculated one, made by putting other elements into a structure from the Materials Project or the Crystallography Open Database and relaxing it with the learned potential PET-OMat"}, "ground_state": {"method": "r²SCAN+rVV10", "program": "dft", "energy_above_hull_meV_per_atom": 42, "magnetic_order": "none"}, "notes_on_the_results": {"notes": ["Every transition is moved up by 0.43 eV, which makes the least direct gap 2.01 eV, as in HSE06. That is also its band gap.", "The transition across r²SCAN+rVV10's least direct gap, at H, is allowed: its Kane energy 2|p|²/m is 1.21 eV, as a mean over polarisations. Several states lie at each end, and the Kane energy is summed over those at one end.", "Up to 9 eV, the mean ε₂, smoothed by 0.1 eV, has peaks of 7.6 at 3.6 eV, 6.3 at 4.3 eV, 7.8 at 6.2 eV and 7.2 at 7.2 eV.", "Light of 589 nm lies above the direct gap, so the index there is the real part of a complex one, which we haven't tested and which can change fast with the wavelength. The index rises by 0.2296 from 656 to 486 nm, for an Abbe number of 8.0, which doesn't count, since the crystal absorbs at or near those wavelengths.", "Sunlight (AM1.5G) offers 14.3 mA/cm² above the band gap of 2.01 eV, of which a film 500 nm thick on a mirror, with no reflection at its front, absorbs 14.1. With only the radiative loss of a perfect absorber with that gap, a film's efficiency would be 22.2%.", "Spin–orbit coupling, which is left out, narrows the least direct gap by 0.16 eV, and may move the onsets by as much. The absorption at 589 nm could then be much stronger.", "The remaining notes are on the crystal's structure and ground state.", "The crystal lies 42 meV per atom above another structure of this formula, one built by analogy with a form of Rb₃TaO₄, in space group Pnma."]}, "run_times": {"this_property": ["HSE06 single point with band energies (8 atoms, 3×3×3 k-mesh, bands at 2 k-points): 18 s on 16 vCPUs (Intel Xeon).", "r²SCAN+rVV10 single point with independent-particle optics (8 atoms, 4×4×4 k-mesh, 113 bands, k·p interpolation between the k-points): 43 s on 4 vCPUs (Intel Xeon).", "r²SCAN+rVV10 single point with independent-particle optics (8 atoms, 4×4×4 k-mesh, 1 k-point for the optics, 24 empty bands): 32 s on 4 vCPUs (Intel Xeon).", "Together these used 9.8 vCPU-minutes."]}}